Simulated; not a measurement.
{"formula": "PtGaF6", "space_group": "P-1", "property": "refractive index and optical absorption", "method": {"name": "r²SCAN by independent particles, moved to HSE06's gap, without excitons, local fields, phonons or spin–orbit coupling", "program": "dft", "known_error": "We have no test on magnets, and in our tests on 54 other crystals with direct gaps over 1.2 eV, it missed the refractive index measured below the gap by 3% on average."}, "notes": ["In a magnet one shift for all transitions is crude, and those within an ion's own shell, which colour many such crystals, are missing. If p, d or f levels of Pt form a band edge, spin–orbit coupling mixes them, which can brighten a weak or forbidden transition, though not one that parity forbids, and can shrink the spread between polarisations.", "Spin–orbit coupling, which is left out, may change the gap and this spectrum.", "The onsets share the error of HSE06's gap. In our one test on a magnet of a 4d or 5d metal HSE06's gap was about 2 eV wider than the measured one, and in 44 magnetic insulators of 3d metals it missed by 0.7 eV on average.", "The remaining notes are on the crystal's structure and ground state.", "With spin–orbit coupling a gap in r²SCAN is usually too narrow, so it needn't be nearer the real one than the gap without.", "The magnetic orders were compared without spin–orbit coupling, which is strong on Pt, and can change which is lowest.", "r²SCAN can choose the wrong magnetic order, or give one to a crystal that really has none."], "caution": "The crystal's structure or ground state is in some doubt; see the notes after the results.", "values": {"refractive_index_at_long_wavelengths": 1.68, "electronic_permittivity": 2.82, "refractive_index_at_589_nm": 1.71, "refractive_index_at_589_nm_by_polarisation": {"at 50° from a": 1.69, "at 36° from b": 1.71, "at 55° from c": 1.74}, "birefringence_at_long_wavelengths": 0.048, "birefringence_at_589_nm": 0.055, "abbe_number": 26, "onset_of_direct_absorption_at_1_per_μm_eV": 3.21, "onset_above_band_gap_eV": 0.05, "onset_of_direct_absorption_at_10_per_μm_eV": 4.3, "direct_absorption_at_589_nm_per_μm": 0, "efficiency_of_an_ideal_solar_cell_0.5_μm_thick_by_direct_absorption_percent": 2.5}, "structure": {"cell": {"a": 4.914, "b": 4.977, "c": 5.329, "alpha": 63.29, "beta": 89.6, "gamma": 61.48}, "sites": [["Pt", "1a", 0, 0, 0], ["Ga", "1f", 0.5, 0, 0.5], ["F", "2i", 0.1113, 0.1487, 0.2511], ["F", "2i", 0.2488, 0.1578, 0.7414], ["F", "2i", 0.4323, 0.4422, 0.2762]], "relaxed_in": "r²SCAN", "starting_structure": "a calculated one from the Alexandria database"}, "ground_state": {"method": "r²SCAN", "program": "dft", "energy_above_hull_meV_per_atom": 54, "magnetic_order": "antiferromagnetic"}, "notes_on_the_results": {"notes": ["Every transition is moved up by 1.49 eV, which makes the least direct gap 3.16 eV, as in HSE06. That is also its band gap.", "The transition across r²SCAN's least direct gap is forbidden or nearly so: its Kane energy 2|p|²/m is under 0.01 eV. No transition at that point up to 3.0 eV higher has a mean Kane energy of 1 eV.", "Some polarisation reaches 1 per μm at 3.18 eV, and at 3.32 eV all of them do, a spread of 0.14 eV. The first polarisation lies at 63° from c and the last at 31° from b, 85° apart.", "Up to 10 eV, the mean ε₂, smoothed by 0.1 eV, has 5 peaks, of which the lowest in energy and the most prominent are 0.33 at 3.4 eV, 0.60 at 4.3 eV, 2.4 at 6.5 eV and 2.5 at 8.5 eV.", "Sunlight (AM1.5G) offers 1.2 mA/cm² above the band gap of 3.16 eV, of which a film 500 nm thick on a mirror, with no reflection at its front, absorbs 1.0. With only the radiative loss of a perfect absorber with that gap, a film's efficiency would be 2.5%.", "The remaining notes are on the crystal's structure and ground state.", "Without a U, the gap in r²SCAN of a compound with moments on an open d shell can be several times too narrow."]}, "run_times": {"this_property": ["HSE06 single point with band energies (16 atoms, 48 k-points, bands at 6 k-points, spin-polarised): 40 s on 16 vCPUs (AMD EPYC).", "r²SCAN single point with independent-particle optics (16 atoms, 192 k-points, 96-point k-mesh for the optics, 128 bands, k·p interpolation between the k-points, spin-polarised): 48 s on 16 vCPUs (AMD EPYC).", "r²SCAN single point with independent-particle optics (16 atoms, 192 k-points, 1 k-point for the optics, 33 empty bands, spin-polarised): 24 s on 16 vCPUs (AMD EPYC).", "Together these used 30 vCPU-minutes."]}}